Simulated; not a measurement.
{"material": "amorphous Si₆₂Ca₂₆B₁₂ oxynitride with 41% N", "nominal_atomic_percent": {"B": 5.01, "Ca": 10.86, "N": 23.88, "O": 34.36, "Si": 25.9}, "how_its_cells_were_made": "The learned potential PET-MAD-S 1.6 cooled 6 melts of about 99 atoms (starting temperature 3500 to 4300 K) at 97 to 120 K/ps, with its pressure corrected to DFT's, to 45% of their starting temperature, and then to 300 K in a few ps. VASP, in r²SCAN+rVV10 without spin, then relaxed each glass's atoms and volume at 0 K. Springs kept the hot anions from pairing. So fast a quench leaves more disorder than a real glass has, and the composition may really crystallise or unmix.", "caution": "Some of these results are doubtful; see the notes after them.", "cell": "Number 1 of 6. One cell's values scatter about the glass's.", "atoms_in_the_cell": {"B": 5, "Ca": 11, "N": 23, "O": 34, "Si": 25}, "structure": {"method": "A learned potential's quench, last relaxed in r²SCAN+rVV10 by our DFT code.", "cubic_cell_side_angstrom": 10.95, "positions_angstrom": {"B": [[5.45, 4.74, 3.64], [7.54, 0.94, 2.43], [4.31, 8.38, 6.91], [6.84, 8.48, 2.45], [6.95, 1.79, 0.25]], "Ca": [[9.46, 3.98, 9.74], [8.1, 9.58, 0.01], [7.28, 6.75, 5.33], [8.96, 0.69, 8.57], [4.61, 7.25, 1.84], [4.3, 0.06, 7.61], [4.65, 6.79, 9.26], [0.88, 9.52, 7.46], [4.16, 3.82, 6.64], [1.49, 3.01, 1.3], [0.02, 5.91, 6.29]], "N": [[6.37, 9.16, 3.46], [2.33, 10.14, 3.54], [5.1, 3.5, 3.55], [5.56, 6.08, 3.77], [8.22, 5.29, 0.36], [6.92, 7.39, 9.64], [10.92, 8.61, 2.99], [1.2, 3.77, 6.12], [5.97, 2.68, 0.96], [10.62, 2.35, 4.14], [1.44, 9.63, 0.73], [5.01, 8.77, 8.08], [2.95, 5.54, 2.0], [3.17, 9.06, 6.37], [0.32, 0.4, 2.08], [6.28, 0.98, 3.12], [8.72, 1.18, 3.16], [10.87, 1.98, 8.29], [4.42, 10.8, 4.69], [0.71, 6.98, 0.91], [2.23, 2.93, 8.6], [7.4, 1.93, 9.89], [7.02, 7.77, 1.35]], "O": [[3.86, 3.66, 10.71], [1.77, 4.87, 10.51], [7.04, 10.6, 5.59], [10.43, 3.98, 1.08], [7.46, 8.35, 7.0], [10.62, 10.6, 4.56], [3.51, 5.17, 8.42], [3.7, 1.52, 2.47], [2.27, 1.6, 4.78], [0.93, 8.28, 9.28], [7.54, 0.75, 1.04], [10.04, 10.66, 10.49], [9.55, 6.23, 2.51], [0.87, 6.16, 3.63], [6.03, 4.14, 9.44], [7.91, 3.34, 7.8], [3.12, 5.6, 4.84], [8.51, 3.94, 2.91], [8.81, 5.29, 6.06], [2.17, 0.19, 8.43], [2.93, 7.31, 10.87], [6.27, 4.69, 6.23], [8.8, 8.7, 4.87], [5.57, 5.66, 0.41], [9.41, 10.19, 6.97], [7.27, 10.03, 9.0], [10.93, 4.74, 8.24], [3.74, 7.99, 3.92], [8.08, 2.88, 5.27], [1.81, 3.71, 3.5], [5.42, 2.14, 7.78], [1.23, 1.31, 10.66], [0.26, 8.17, 5.73], [4.86, 7.22, 6.18]], "Si": [[8.2, 9.57, 6.17], [0.71, 3.4, 7.7], [1.16, 2.85, 4.77], [7.76, 4.09, 6.33], [5.44, 4.03, 0.01], [8.93, 2.75, 3.92], [10.42, 8.97, 4.61], [9.17, 4.84, 1.66], [6.6, 2.79, 8.68], [2.1, 6.02, 0.67], [4.33, 6.7, 4.74], [1.39, 1.47, 8.98], [1.39, 8.19, 10.77], [0.4, 0.04, 0.37], [3.18, 0.68, 3.79], [7.13, 6.52, 0.13], [1.1, 9.8, 2.42], [3.34, 9.38, 4.73], [6.08, 10.64, 4.24], [5.26, 2.21, 2.5], [10.34, 0.81, 3.44], [0.02, 6.99, 2.46], [2.23, 5.28, 3.47], [6.68, 8.61, 8.49], [2.87, 4.17, 9.48]]}}, "density": {"method": "The volume that VASP's r²SCAN+rVV10 gave after the learned potential's quench.", "known_error": "It was 4% from the measured density (root mean square) in 45 oxide glasses and dense films.", "g_per_cm3": 2.61}, "thermal_conductivity": {"method": "Calculated by the harmonic theory of Allen and Feldman, in r²SCAN+rVV10 without spin, by our plane-wave PAW DFT code. That relaxed the cell's atoms again at its volume, to 0.003 eV/Å, and found its force constants by perturbation theory, at 500 eV and Γ. They were interpolated to 4×4×4 wavevectors, with the long-ranged forces of the Born charges. A mode's diffusivity sums its couplings to the others by the heat flux, and we gave that sum's delta function a Gaussian's standard deviation of 1.5 meV, which is four spacings of the lower half of the modes. The modes have Bose–Einstein statistics, and the structure is frozen at every temperature. Anharmonicity, the long free paths of sound waves, any electrons' heat and a film's interfaces are left out.", "known_error": "It usually reads low, and it failed its check on films. For about 55 bulk oxide glasses at room temperature, it gave a median 0.8 of the measured value, and 0.65 to 1.1 for eight in ten. About a quarter of those were measured as diffusivities, which we multiplied by our own heat capacities. For 19 oxide and nitride films the median was 0.8 too, but that range was 0.5 to 1.6, and it predicted the changes between one laboratory's films no better than assuming none. In–Zn and In–Ga–Zn oxides read 0.45 to 0.75, and no oxide of Hf or Zr could be checked. Other temperatures are nearly unchecked, and the cold values can be much lower still, as Si₃N₄'s was at 100 K.", "at_300_k_w_per_m_k": 0.867, "along_x_y_and_z_at_300_k_w_per_m_k": [0.756, 0.965, 0.88], "by_temperature_w_per_m_k": {"100 K": 0.408, "150 K": 0.584, "200 K": 0.71, "250 K": 0.8, "300 K": 0.867, "400 K": 0.958, "500 K": 1.01, "600 K": 1.05}}, "dielectric_response": {"method": "Perturbation theory in r²SCAN+rVV10 by our DFT code, on a shifted 2×2×2 mesh, with the ions' part from the harmonic modes at Γ. One soft mode can dominate that part in a cell.", "known_error": "These weren't themselves checked against measurements. In 356 oxide cells both constants were a median 2% above those of a method in VASP, whose static constant erred by about 25% against measured oxides. That one was 1.6 to 1.8 times too high for five of nine films with much La or Zr, and only 0.4 to 0.6 of the four highest measured constants, those of Nb₂O₅, SrTa₂O₆, LaLuO₃ and a bismuth borate.", "electronic_dielectric_constant": 2.96, "static_dielectric_constant": 7.39, "mean_born_charges_e": {"B": 1.85, "Ca": 2.38, "N": -2.18, "O": -1.86, "Si": 3.12}}, "notes_on_the_results": {"caution": ["In this cell, as last relaxed in r²SCAN+rVV10 by our DFT code, boron has only two neighbours within 2 Å at 2 of 5 sites. The learned potential's fast quench often leaves such atoms, which a real glass needn't have. In r²SCAN+rVV10, cells with them typically have a harmonic mode at 1,800 to 2,100 cm⁻¹, which cells without them lack."]}, "run_times": ["r²SCAN+rVV10 relaxation, perturbation theory with a field and Allen–Feldman sums in our DFT code (98 atoms): 391 s on 16 vCPUs (AMD EPYC)."]}